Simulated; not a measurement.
{"formula": "ZrSe3", "space_group": "P2_1/m", "property": "the electronic and static permittivities, Born charges and optical vibrations at Γ", "method": {"name": "the dielectric response, starting from the crystal as relaxed in PBE0", "program": "our DFT code", "run_in": "PBE0", "by_quantity": ["birefringence: PBE0, of the electrons alone, at long wavelengths; in size", "refractive index: PBE0, of the electrons alone, at long wavelengths"], "in_general": "Perturbation theory gives the electronic permittivity and, except in most magnets, the Born charges. Where it can't take the ground state's functional, another stands in. Harmonic vibrations give the ions' part. Against measurements, r²SCAN's electronic permittivity was typically 5% off (HSE06's 2%), at worst 31% high or 66% low, and the top frequency 3%. Across 120 crystals, r²SCAN's static permittivity was typically 4% off below 20, and 21% above. Our DFT code gives the electrons' response and force constants. A repeat uses VASP. Our own scripts take slopes where runs give only forces or Berry phases, impose symmetry and sum rules, find the modes, and apply Gonze and Lee's formulas.", "caveats": ["Our DFT code calculated the response to a field and the vibrations at Γ by perturbation theory in PBE0, for the relaxed crystal. The force constants come from a coarser k-mesh than usual, and are corrected by the change that r²SCAN shows between the two. The field's k-mesh was a little too coarse. So the response is corrected by two thirds of the change that r²SCAN shows from that mesh to a converged one, since HSE06's electronic permittivity changed by about that share in our tests.", "Those differ slightly, which adds to the error of any difference between the runs, and can by itself fail a check."]}, "structure": {"cell": {"a": 5.479, "b": 3.761, "c": 10.085, "beta": 97.25}, "sites": [["Zr", "2e", 0.2159, 0.25, 0.3536], ["Se", "2e", 0.0346, 0.25, 0.8087], ["Se", "2e", 0.6096, 0.25, 0.809], ["Se", "2e", 0.7381, 0.25, 0.4491]], "relaxed_in": "PBE0", "starting_structure": "a measured one from the Crystallography Open Database"}, "values": {"electronic_permittivity": 7.31, "static_permittivity": 10.1, "refractive_index": 2.704, "birefringence": 0.773, "lowest_optical_vibration_at_Γ_in_cm⁻¹": 43, "highest_vibration_at_Γ_without_the_longitudinal_shift_in_cm⁻¹": 318, "highest_vibration_at_Γ_with_the_longitudinal_shift_in_cm⁻¹": 320}, "notes_on_the_results": {"notes": ["Our DFT code calculated the response to a field and the vibrations at Γ by perturbation theory in PBE0, for the relaxed crystal. The force constants come from a coarser k-mesh than usual, and are corrected by the change that r²SCAN shows between the two. The field's k-mesh was a little too coarse. So the response is corrected by two thirds of the change that r²SCAN shows from that mesh to a converged one, since HSE06's electronic permittivity changed by about that share in our tests. Uncorrected, its mean is 7.26.", "Electronic permittivity ε∞, with the ions held: 8.55 along b, and from 4.72 to 8.68 in the plane of a and c, with a mean of 7.31. Well below the gap and above the vibrations, the mean gives a refractive index of 2.704, and the birefringence is 0.773. Light that passes straight through the layers has indices of 2.924 and 2.945, which differ by 0.021.", "Born charges in e, as means over directions: Zr +3.30 (principal values +1.59, +2.70 and +5.59), Se1 −0.75 (principal values −1.59, −0.66 and 0.00), Se2 −0.72 (principal values −1.59, −0.62 and +0.04), Se3 −1.82 (principal values −2.41, −2.16 and −0.90).", "Static permittivity, with the ions free and the cell held: 14.8 along b, and from 5.01 to 10.6 in the plane of a and c, with a mean of 10.1. For a field straight across the layers it is 5.01. Of the 2.82 that the ions add to the mean, 2.06 comes from the vibration at 192 cm⁻¹ (kinetic energy 72% Zr and 28% Se), 0.35 from that at 222 cm⁻¹ (65% Zr and 35% Se) and 0.30 from that at 134 cm⁻¹ (99% Se). The polar vibrations' mean frequency, weighted by what each adds and taken over inverse squares, is 187 cm⁻¹. That leaves out those under 134 cm⁻¹, which together add only 0.03.", "Optical vibrations at Γ, without the longitudinal shift, run from 43 to 318 cm⁻¹, and number 21. The lowest one's kinetic energy is 97% Se, and the highest one's 91% Se. With the field that a long polar wave brings, the highest frequency in any direction is 320 cm⁻¹."]}, "run_times": {"this_calculation": ["Our DFT code, PBE0 DFPT Γ-point phonons with their ground state (8 atoms, 18 k-points): 8.9 min on 16 vCPUs (Intel Xeon).", "Our DFT code, r²SCAN DFPT Γ-point phonons with their ground state (8 atoms, 18 k-points): 38 s on 4 vCPUs (Intel Xeon).", "Our DFT code, r²SCAN DFPT Γ-point phonons with their ground state (8 atoms, 120 k-points): 24 s on 16 vCPUs (Intel Xeon).", "Our DFT code, PBE0 single point (8 atoms, 40 k-points): 19 s on 16 vCPUs (AMD EPYC).", "Our DFT code, PBE0 DFPT permittivity and Born charges with their ground state (8 atoms, 40 k-points): 8.7 min on 16 vCPUs (AMD EPYC).", "Our DFT code, PBE0 DFPT permittivity and Born charges with their ground state (8 atoms, 189 k-points): 13 min on 32 vCPUs (AMD EPYC).", "Our DFT code, r²SCAN DFPT permittivity and Born charges with their ground state, 2 runs (8 atoms): 68 s (40 k-points) and 2.1 min (189 k-points) on 16 vCPUs.", "Our DFT code, r²SCAN DFPT permittivity and Born charges with their ground state (8 atoms, 120 k-points, further k-points of its own for the field's response): 54 s on 16 vCPUs (Intel Xeon).", "Together these used 13 vCPU-hours."]}}